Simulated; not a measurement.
{"formula": "Na2IrO3", "space_group": "C2/m", "property": "relaxed structure and ground state", "method": {"name": "BLYP", "program": "dft", "in_general": "The crystal is relaxed with density functional theory in a plane-wave PAW code, using BLYP, a GGA functional, with spin. DFT starts from a learned potential's guess (PET-MAD or PET-OMat) where that lies near the starting structure, and from the starting structure too where the guess goes far. A few collinear magnetic orders are tried wherever a moment survives, and the relaxation keeps the starting symmetry unless such an order lowers it. All this is at 0 K, for perfectly ordered crystals, without zero-point energy, spin–orbit coupling, a Hubbard U or long-range dispersion forces.", "caveats": ["The ground state's runs didn't search the filling of the open d or f shell, so a state of lower energy, perhaps with a gap, may have been missed."]}, "caution": "Some of these results are doubtful; see the notes after them.", "values": {"volume_Å3_per_atom": 12.08, "density_g_per_cm3": 6.56, "formation_energy_eV_per_atom": -1.331, "band_gap_eV": 0.0, "magnetic_order": "antiferromagnetic", "net_spin_moment_μB_per_formula_unit": 0.0, "largest_atomic_spin_moment_μB": 0.45}, "structure": {"cell": {"a": 5.595, "b": 9.666, "c": 5.691, "beta": 109.64}, "sites": [["Na", "2a", 0, 0, 0], ["Na", "2d", 0, 0.5, 0.5], ["Na", "4g", 0, 0.3389, 0], ["Ir", "4h", 0, 0.1669, 0.5], ["O", "4i", 0.2018, 0, 0.7072], ["O", "8j", 0.2454, 0.1853, 0.2964]], "relaxed_in": "BLYP", "starting_structure": "a calculated one from the Materials Project", "before_relaxation": {"space_group": "C2/m", "cell": {"a": 5.477, "b": 9.47, "c": 5.533, "beta": 109.67}, "sites": [["Na", "2a", 0, 0, 0], ["Na", "2d", 0, 0.5, 0.5], ["Na", "4g", 0, 0.3405, 0], ["Ir", "4h", 0, 0.1669, 0.5], ["O", "4i", 0.204, 0, 0.709], ["O", "8j", 0.2453, 0.1843, 0.2928]]}}, "notes_on_the_results": {"notes": ["Relaxed Na₂IrO₃: space group C2/m, 12 atoms in the primitive cell, 12.08 Å³ per atom, 6.56 g/cm³", "Neighbours: Na1 has 6 O (2 at 2.31 and 4 at 2.53 Å) [NaO₆ octahedron, angles 79 to 101°]. Na2 has 6 O at 2.34 Å [NaO₆ octahedron, angles 80 to 100°]. Na3 has 6 O (2 at 2.32, 2 at 2.47 and 2 at 2.56 Å) [NaO₆ octahedron, uneven bonds, angles 78 to 102°]. Ir has 6 O (2 at 2.07, 2 at 2.08 and 2 at 2.09 Å) [IrO₆ octahedron, angles 78 to 95°]. O1 has 2 Ir at 2.09 Å (101° apart) and 4 Na (1 at 2.31, 1 at 2.34 and 2 at 2.47 Å). O2 has 2 Ir at 2.07 and 2.08 Å (102° apart) and 4 Na at 2.32 to 2.56 Å. The shortest Na–Na distance is 3.11 Å, Na–Ir 3.22 Å and Ir–Ir 3.23 Å.", "Formation energy: −1.331 eV per atom, from bcc Na (space group Im-3m), fcc Ir (space group Fm-3m) and O₂ molecules.", "Magnetism: undecided, since the lowest states are too close to rank with confidence. One has a net moment of 1.0 μB per formula unit, and the results here are for another, which is antiferromagnetic, with no net moment. Spins are parallel out to 5.59 Å, and opposed in all of the Ir–Ir pairs at 5.67 Å and in all at 5.69 Å. The spins form alternating (001) layers, 5.4 Å apart. The moments within atomic spheres, whose radii are about 0.4 of each atom's shortest bond and so grow with it, are Ir ±0.45, O1 ±0.10, O2 ±0.11 μB.", "This is the lowest state found from 14 collinear starts. On the structure relaxed from parallel spins, rougher runs with fewer k-points give the states these energies in meV per Ir, by the share of Ir–Ir pairs that are opposed: this order (none at 3.23 Å and all at 5.67 Å), −0.3; parallel, 0; 1/3 at 3.23 Å and all at 5.67 Å, +21; 1/3 at 3.23 Å and none at 5.67 Å, +22. With the full k-points, and relaxed only where that promised a gain, this state lies 0.8 meV per Ir below parallel spins. Relaxing this order promised next to no gain, so its structure is the one to which the parallel start relaxed. The list leaves out further states, from +23 up.", "Band gap (BLYP): none, or under 0.05 eV, as the valence and conduction bands touch or nearly do. They are at most 0.01 eV apart, and the search goes no further. The density of states at the Fermi level, averaged over about 0.1 eV, is 0.48 per eV per atom."]}, "run_times": {"this_calculation": ["BLYP single point, 9 runs (12 atoms): from 6 s (135 k-points, light settings) to 9 s (180 k-points, spin-polarised, light settings) on 4 vCPUs (AMD EPYC), summing to 75 s.", "BLYP single point, 13 runs (spin-polarised): from 4 s (24 atoms, 81 k-points, light settings) to 15 s (24 atoms, 300 k-points) on 16 vCPUs (AMD EPYC), summing to 1.9 min.", "BLYP relaxation (12 atoms, 288 k-points, spin-polarised, 7 steps): 12 s on 16 vCPUs (AMD EPYC).", "BLYP single point (12 atoms, 135 k-points, spin-polarised, light settings): 55 s on 4 vCPUs (AMD EPYC).", "BLYP single point (12 atoms, 135 k-points, spin-polarised, light settings): 13 s on 16 vCPUs (AMD EPYC).", "BLYP single point with band energies (24 atoms, 300 k-points, bands at 247 k-points, spin-polarised): 32 s on 16 vCPUs (AMD EPYC).", "Together these used 54 vCPU-minutes."]}}